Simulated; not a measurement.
{"formula": "BaLaIn", "space_group": "P4/nmm", "property": "electric field gradients and quadrupole couplings", "method": {"name": "r²SCAN", "program": "dft", "known_error": "In our tests on 74 crystals, none a known magnet or with a U, 83 quadrupole couplings lay typically 10% from the measured ones, but small ones can be far off, and in four salts with nearly degenerate d orbitals Fe's Mössbauer splittings were mostly 1.6 to 3 times too large."}, "notes": ["The gradients are for atoms at rest. Vzz is the tensor's principal value of largest size. A coupling is the size of eQVzz/h, for the isotope's tabulated quadrupole moment Q (Stone, IAEA, INDC(NDS)-0833, 2021).", "Spin–orbit coupling is left out, which can move the gradients at and beside In. In our tests it moved some heavy elements' by next to nothing, and Bi's in Bi₂Se₃ by over half.", "The gradients are those of the magnetic state, whose order, uneven filling of the orbitals or slight distortion can give a site a gradient or an asymmetry that the structure's symmetry forbids. Where it makes a site's atoms differ, the largest is given. An NQR line leaves out the hyperfine field of that order, which would split it.", "The remaining notes are on the crystal's structure and ground state.", "r²SCAN can give a metal moments that are too large, or that the real one lacks, and can choose the wrong order."], "caution": "Some of these results are doubtful; see the notes after them.", "values": {"sites": {"Ba": {"Vzz_1e21_V_per_m2": -1.01, "asymmetry": 0.13, "isotope": "137Ba", "quadrupole_coupling_size_MHz": 5.74, "highest_NQR_line_MHz": 2.88}, "La": {"Vzz_1e21_V_per_m2": 9.7, "asymmetry": 0.0, "isotope": "139La", "quadrupole_coupling_size_MHz": 48.3, "highest_NQR_line_MHz": 10.4}, "In": {"Vzz_1e21_V_per_m2": -6.93, "asymmetry": 0.03, "Vzz_axis": "along c", "isotope": "115In", "quadrupole_coupling_size_MHz": 129, "highest_NQR_line_MHz": 21.6}}}, "structure": {"origin_choice": 2, "cell": {"a": 4.216, "c": 13.836}, "sites": [["Ba", "2c", 0.25, 0.25, 0.143], ["La", "2c", 0.25, 0.25, 0.4161], ["In", "2c", 0.25, 0.25, 0.697]], "relaxed_in": "r²SCAN", "starting_structure": "a calculated one from the Alexandria database"}, "ground_state": {"method": "r²SCAN", "program": "dft", "energy_above_hull_meV_per_atom": 39, "magnetic_order": "antiferromagnetic"}, "notes_on_the_results": {"notes": ["By Löwdin's projections, In's p orbital along the axis of Vzz holds 0.86 electrons, and the two across it 0.69 each on average. These counts move charge from anions to cations, so they compare only between sites with like neighbours, and to about 0.03 electron. In our tests an imbalance of under 0.2 electron followed the gradient poorly.", "At Ba and La, a coarser mesh of k-points may change the gradient by up to a quarter, or by 0.04 × 10²¹ V/m² where it is small.", "The remaining notes are on the crystal's structure and ground state.", "The crystal's relaxation began in space group Pmmn with 6 atoms in the primitive cell, and ended within 0.03 Å of the higher symmetry of space group P4/nmm.", "Another structure of this formula, one from Alexandria in space group P4/nmm too but with its atoms arranged differently, lies 18 meV per atom below the crystal."]}, "run_times": {"this_property": ["r²SCAN single point with electric field gradients, 2 runs (12 atoms, spin-polarised): 42 s (252 k-points) and 73 s (416 k-points) on 16 vCPUs (AMD EPYC).", "r²SCAN single point (12 atoms, 192 k-points, spin-polarised): 2.1 min on 16 vCPUs (Intel Xeon).", "Together these used 65 vCPU-minutes."]}}